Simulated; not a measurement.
{"step": "CCH2CHCH(O)CHC* → CHCH(O)CHC* + CH2C*", "face": "Ru(0001)", "about": "Part of a network of reactions for the thermal atomic layer deposition of Ru on itself. The slab was cut from the crystal at rev-vdW-DF2's lattice (a = 2.711, c = 4.276 Å), and is 6.4 Å thick, with its lowest 50% of atoms held. In rev-vdW-DF2's tests of this slab with Cl, CO and an adatom, a finer k-mesh than the energies' moved an energy of adsorption by up to 0.01 eV (0.5%), a wider cell (where the site was the same) by 0.01 eV (0.6%), and more held layers by 0.07 eV (3.3%), where the percentages are of those energies' mean size.", "method": "Plane-wave PAW DFT in our DFT code. rev-vdW-DF2 made the structures and vibrations, from starts that learned potentials proposed, and r²SCAN+rVV10, optB88-vdW and RPBE are single points on those structures. optB88-vdW is close kin to rev-vdW-DF2, so their agreement shows little, and RPBE has no dispersion, so it binds large fragments too weakly. A star marks what is adsorbed. Each fragment is alone in its cell on a clean face, where a film that grows is crowded and rough. Energies are electronic, with no zero-point energy unless they say so. The slab is Ru64, with its lowest 32 atoms held, in a cell of 1.02 nm² by 22.5 Å, with a dipole correction. Its k-mesh is 2×2 shifted for structures and 3×3 shifted for energies, which are extrapolated from a Gaussian smearing of 0.2 eV. Each energy had a search for lower electronic states. rev-vdW-DF2's also tested for a magnet, and the other methods have spin only where it found one. Wavenumbers are with the slab held still, so by the reduced mass the stretch of a bond to one of its atoms is too low, by up to about half where that atom is much the lighter. Reactants and products are each at their lowest found, and apart, from runs that aren't among those timed here. Atoms count as bonded within 1.22 times the sum of their covalent radii plus 0.1 Å, and hollows of different stacking aren't told apart.", "search": "The learned potential PET-MAD began 18 scans and 40 guesses with the bonds half made, and refined the lowest, which it also tried at 24 other places. Another learned potential climbed from 32 copies of the lowest tops. DFT tried 1 of the lowest paths, and a lower one may exist. Moves between sites and conformers are taken to be faster than the step. One calculator jumped between all these structures, which is the likely cause of any warning on its trajectory's energy.", "known_errors": ["Against 15 barriers of small molecules on Ru, Rh, Ir and NiAl, derived from measurements (three are those of functionals that match molecular beams, one of them RPBE), the mean absolute error was 0.41 eV (46% of the mean size) in rev-vdW-DF2, 0.50 (55%) in r²SCAN+rVV10, 0.35 (39%) in optB88-vdW and 0.16 (18%) in RPBE. On average rev-vdW-DF2 put the 7 from the gas 0.56 eV (77%) too low, the 5 splittings on the surface 0.29 eV (31%) too low and the 3 recombinations 0.28 eV (22%) too high. In rev-vdW-DF2, 29 differences between them of over 0.2 eV (0.87 on average) were 58% off, and 86% had the right sign. So rev-vdW-DF2 missed our pass mark (0.2 eV and 25%, with differences under 50% off and 85% right in sign). RPBE met it. Trends between faces are barely tested. No measured case had a halogen, a precursor or a large ligand, or was on Mo or a silicide.", "A random 162 steps were searched again on PET-MAD alone, about three times as hard and from another seed. In rev-vdW-DF2 its top was over 0.1 eV lower (about 14% of a typical barrier) in 24, and that much higher in 11. Only 10 of the lower ones were converged saddles that lead to the products, and those were at most 0.5 eV lower.", "As a test of the program alone, VASP made r²SCAN+rVV10 single points on the same structures for 1099 steps of smaller fragments without spin. Its barriers differed from our DFT code's by a mean 0.004 eV (0.6% of their mean size), and by at most 0.03."], "outcome": "The top is a saddle that was converged on DFT's forces, with a negative curvature along its mode. DFT relaxations from its two sides gave the structures before and after it. Those could stop at 0.05 eV/Å, so either may be a shelf and no true minimum.", "top_above_the_reactants_eV": {"rev-vdW-DF2": 0.67, "r²SCAN+rVV10": 0.63, "optB88-vdW": 0.73, "RPBE": 0.77, "range": "0.14 eV, 20% of their mean size (0.10 eV without RPBE)"}, "reaction_energy_eV": {"rev-vdW-DF2": 0.01, "r²SCAN+rVV10": -0.1, "optB88-vdW": 0.09, "RPBE": 0.06, "range": "0.19 eV, of values near zero (0.19 eV without RPBE)", "signs": "differ"}, "rates": {"about": "By transition-state theory, at kT/h over the highest in free energy of the top and the two sides, with no tunnelling, diffusion or count of equivalent paths. Where two fragments meet, a constant is per site, and is to be multiplied by both coverages. The adsorbate's atoms vibrate harmonically on a rigid slab, with imaginary modes and those under 50 cm⁻¹ raised to that, which understates the entropy of what is loosely bound.", "°C": [200, 300, 400], "forward": {"rev-vdW-DF2_zero_point_change_to_the_top_eV": -0.05, "rev-vdW-DF2_prefactor_over_the_top_at_300_°C_per_s": "8.1e+12", "log10_rate_constant_per_s": {"rev-vdW-DF2": [6.2, 7.4, 8.3], "r²SCAN+rVV10": [6.6, 7.8, 8.6], "optB88-vdW": [5.6, 7.0, 7.9], "RPBE": [5.2, 6.6, 7.6], "range": [1.4, 1.2, 1.0], "range_without_RPBE": [1.0, 0.8, 0.7]}}, "backward": {"rev-vdW-DF2_zero_point_change_to_the_top_eV": 0.05, "rev-vdW-DF2_prefactor_over_the_top_at_300_°C_per_s": "3.7e+12", "log10_rate_constant_per_s": {"rev-vdW-DF2": [5.0, 6.3, 7.2], "r²SCAN+rVV10": [4.2, 5.6, 6.6], "optB88-vdW": [5.2, 6.5, 7.4], "RPBE": [4.4, 5.8, 6.8], "range": [1.0, 0.9, 0.8], "range_without_RPBE": [1.0, 0.9, 0.8]}}}, "in_rev-vdW-DF2": {"apart": {"CCH2CHCH(O)CHC*": "C to 3 Ru (×2); C to 1 Ru (×2); O to 1 Ru", "CH2C*": "C to 3 Ru; C to 1 Ru", "CHCH(O)CHC*": "C to 3 Ru (×2); C to 1 Ru; O to 2 Ru"}, "along_the_path": {"before": {"eV_against_the_top_on_the_structures_mesh": -0.1, "parting_C7–C9_Å": 1.65, "bonded": "C to 3 Ru (×2); C to 1 Ru (×2); O to 1 Ru; C to 2 Ru"}, "top": {"eV_against_the_top_on_the_structures_mesh": 0.0, "parting_C7–C9_Å": 1.98, "bonded": "C to 3 Ru (×2); C to 1 Ru (×2); O to 1 Ru; C to 2 Ru"}, "after": {"eV_against_the_top_on_the_structures_mesh": -0.25, "parting_C7–C9_Å": 2.63, "bonded": "C to 3 Ru (×2); C to 1 Ru (×2); O to 1 Ru; C to 2 Ru"}}, "at_the_top": {"bonds_to_the_slab_Å": {"C1–Ru(s)": [1.99, 2.03, 2.1], "C2–Ru(s)": [2.35], "O6–Ru(s)": [1.99], "C7–Ru(s)": [2.16, 2.3], "C9–Ru(s)": [2.34], "C12–Ru(s)": [2.0, 2.02, 2.03]}, "own_bonds_Å": {"C1–C2": 1.4, "C2–C4": 1.54, "C4–O6": 1.41, "C4–C7": 1.56, "C9–C12": 1.47}, "bader_charge_e": -1.64, "bader_charges_e": {"C1": -0.49, "C2": -0.1, "C4": 0.54, "O6": -0.96, "C7": -0.28, "C9": -0.06, "C12": -0.53}, "work_function_eV": {"clean": 5.3, "with_it": 4.68}, "d_band_centre_of_the_bonded_atoms_when_clean_eV": -1.46, "largest_move_of_a_slab_atom_Å": 0.13, "wavenumbers_cm-1": "217i 148 193 239 276 361 378 418 428 439 467 472 516 541 601 684 776 794 841 910 926 955 1040 1078 1120 1138 1162 1210 1253 1354 1358 2829 2966 2976 3038 3059", "structure_Å": "C1 0.00 0.00 1.30; C2 0.49 0.92 2.23; H3 -0.15 1.42 2.97; C4 2.00 0.84 2.50; H5 2.17 0.86 3.60; O6 2.67 1.95 1.96; C7 2.58 -0.47 1.89; H8 2.42 -1.34 2.55; C9 4.49 -0.24 2.32; H10 4.73 -1.14 2.89; H11 4.25 0.63 2.94; C12 5.43 0.10 1.25; Ru(s) -1.41 -0.72 0.09; Ru(s) 1.43 -0.75 0.07; Ru(s) 0.02 1.70 0.06; Ru(s) 2.71 1.76 -0.02; Ru(s) 3.98 -0.71 0.09; Ru(s) 6.84 -0.74 0.10; Ru(s) 5.44 1.75 0.07"}}, "run_times": ["a search for a fragment's poses with the learned potential PET-MAD (76 atoms): 494 s on 16 vCPUs (AMD EPYC).", "a search for a step's saddles with the learned potential PET-MAD (76 atoms): 806 s on 16 vCPUs (AMD EPYC).", "rev-vdW-DF2 search for a saddle and its ends in our DFT code, with the learned potential PET-MAD choosing the steps (76 atoms): 217 s on 16 vCPUs (AMD EPYC).", "rev-vdW-DF2 relaxation of a slab in our DFT code (64 atoms): 29 s on 16 vCPUs (AMD EPYC).", "rev-vdW-DF2 single point on a slab in our DFT code, with a search for lower electronic states, 3 runs (64 to 76 atoms): 16 to 310 s each on 16 vCPUs (AMD EPYC).", "r²SCAN+rVV10 single point on a slab in our DFT code, with a search for lower electronic states, 2 runs (64 to 76 atoms): 130 to 154 s each on 16 vCPUs (AMD EPYC).", "optB88-vdW single point on a slab in our DFT code, with a search for lower electronic states, 2 runs (64 to 76 atoms): 32 to 46 s each on 16 vCPUs (AMD EPYC).", "RPBE single point on a slab in our DFT code, with a search for lower electronic states, 2 runs (64 to 76 atoms): 24 to 38 s each on 16 vCPUs (AMD EPYC).", "searches for saddles and their ends with a learned potential, and not DFT (76 atoms): 13 s on one shared H100.", "rev-vdW-DF2 force constants of an adsorbate by finite differences in our DFT code, 2 runs (76 atoms): 391 to 397 s each on 16 vCPUs (AMD EPYC)."]}